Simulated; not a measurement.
{"formula": "Mg2(PO4)Cl", "space_group": "Pna2_1", "property": "piezoelectric response", "method": {"name": "r²SCAN, from the Berry phases and stresses of strained cells, the Born charges and the vibrations at Γ, at 0 K", "program": "dft", "known_error": "In our tests of r²SCAN on three crystals like wurtzite, d₃₃ was 2 to 20% from the measured one, and a soft crystal's coefficients, or those whose electrons' and atoms' parts largely cancel, can be much further off."}, "notes": ["The coefficients are the independent ones of one domain, in Voigt's notation, with x along a and y in the plane of a and b. e is for a held strain, and d for a free crystal. Both change sign in the inverted crystal.", "The remaining notes are on the crystal's structure and ground state.", "The gap in r²SCAN is typically 20 to 30% too narrow, by our tests."], "structure": {"cell": {"a": 10.961, "b": 7.913, "c": 4.812}, "sites": [["Mg", "4a", 0.1213, 0.0978, 0], ["Mg", "4a", 0.1276, 0.6644, 0.007], ["P", "4a", 0.167, 0.88, 0.4516], ["O", "4a", 0.0425, 0.8781, 0.2945], ["O", "4a", 0.1521, 0.8808, 0.7679], ["O", "4a", 0.2305, 0.0405, 0.3457], ["O", "4a", 0.2335, 0.7215, 0.3465], ["Cl", "4a", 0.0623, 0.3775, 0.2544]], "relaxed_in": "r²SCAN", "starting_structure": "a calculated one from the Materials Project"}, "values": {"largest_longitudinal_e_C_per_m2": 0.6, "largest_longitudinal_d_pC_per_N": 5.8, "largest_shear_d_pC_per_N": 12.3, "size_of_hydrostatic_d_pC_per_N": 4.1, "largest_longitudinal_g_mV_m_per_N": 77.6, "largest_thickness_coupling_k2_percent": 3.7, "largest_shear_thickness_coupling_k2_percent": 9.0, "largest_clamped_film_e31f_C_per_m2": 0.67, "largest_harvesting_figure_GPa": 6.5, "e_C_per_m2": {"e15": -0.21, "e24": -0.56, "e31": -0.58, "e32": -0.52, "e33": 0.21}, "d_pC_per_N": {"d15": -5.6, "d24": -12.3, "d31": -3.6, "d32": -4.3, "d33": 3.8}, "elastic_constants_GPa": {"C11": 143, "C12": 57.2, "C13": 45.8, "C22": 122, "C23": 54.3, "C33": 161, "C44": 45.6, "C55": 38.2, "C66": 26.1}}, "ground_state": {"method": "r²SCAN", "program": "dft", "energy_above_hull_meV_per_atom": 3, "magnetic_order": "none"}, "notes_on_the_results": {"notes": ["The longitudinal e is largest in size along (x, y, z) = (0.00, 0.84, 0.54), at −0.60 C/m². Of that, −0.04 comes from the electrons with the atoms held, and −0.56 from the atoms' shifts.", "A plate's most nearly longitudinal thickness vibration has a coupling k² of up to 3.7%, with the plate's normal along (x, y, z) = (0.00, 0.87, 0.50). Along it, the static permittivity with the cell held is 7.7, and the stiffness against stretching is 133 GPa. A shear thickness vibration's k² is up to 9.0%, with the normal along b. Its motion is along (x, y, z) = (0.00, 0.00, 1.00), with an e of 0.56 C/m² in size and a stiffness at zero field of 45.6 GPa. The static permittivity along that normal is 7.9.", "In a film that its substrate holds in the plane, the transverse coefficient e₃₁,f, which is the charge on its faces for a stretch in the plane, is up to 0.67 C/m² in size, with the film's normal along (x, y, z) = (0.00, 0.88, 0.48). With that normal, e₃₁,f is +0.67 C/m² for a stretch along (x, y, z) = (0.00, −0.48, 0.88), against −0.05 for one across that. Of the +0.67, −0.04 comes from the electrons with the atoms held, and +0.71 from the atoms' shifts. The harvesting figure e₃₁,f²/ε is up to 6.5 GPa, with the normal along c, where e₃₁,f is 0.64 C/m² in size and the film's relative permittivity is 7.2.", "In size, the largest longitudinal d is 5.8 pC/N, along (x, y, z) = (0.00, 0.85, 0.52). The largest voltage coefficient g of a plate with electrodes on its faces, which is d over the free crystal's permittivity, both along its normal, is 77.6 mV m/N, along (x, y, z) = (0.00, 0.85, 0.53). The largest shear coefficient of any cut is 12.3 pC/N in size, with the field along b, and the shear in a plane that contains the field. The hydrostatic coefficient, which is the polarisation that an equal pressure on all sides gives, is 4.1 pC/N in size. For a field along the polar axis, in whichever sense gives the larger result, the least of the three principal strain coefficients is −3.8 pC/N."]}, "run_times": {"this_property": ["r²SCAN DFPT Γ-point phonons, permittivity and Born charges with their ground state (32 atoms, 45 k-points, further k-points of its own for the field's response): 2.7 min on 16 vCPUs (Intel Xeon).", "r²SCAN single point with Berry-phase polarisation (32 atoms, 60 k-points): 18 s on 4 vCPUs (AMD EPYC).", "r²SCAN single point with Berry-phase polarisation, 6 runs (32 atoms, 60 k-points): 13 to 32 s each on 16 vCPUs (Intel Xeon), summing to 2.0 min.", "Together these used 77 vCPU-minutes."]}}